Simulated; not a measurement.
{"formula": "TaFeCoZn", "space_group": "F-43m", "property": "orbital make-up of the electronic states", "method": {"name": "r²SCAN, with Löwdin's projections of the states", "program": "our DFT code", "known_error": "In our tests on 61 crystals, our DFT code and VASP agreed within 0.05 eV on a centre and 1 point on a share nine times in ten, but another choice of orbitals often changes a share by 10 to 60% of itself, and typically moves a centre by 0.1 eV, or by 0.3 for an early metal's d and 0.7 for a metal's p."}, "notes": ["Our DFT code projects the states on free atoms' orbitals, made orthogonal by Löwdin's method, and our own script averages over energy, so counts and shares are approximate.", "A shell's centre is the mean energy of the middle 80% of its filled states, over all its element's atoms, and its marks are the means around their 10% and 90% points. Its count includes its share of the bonds, so a formally empty shell has one too.", "In our tests against measurement (in arXiv:1505.05245 and arXiv:2007.11150), r²SCAN put the d states of Zn and Cd 1.6 to 3.2 eV too high.", "Energies are from the Fermi level, and states are counted down to −12 eV, or −17 for Ta 5d and Zn 3d. A shell may have gaps between its marks, so its centre is a mean and needn't be a level. Weight in a distant band can pull a mark far out, and the centre too.", "Densities of states are of both spins, and are converged to about 5%, except beside narrow peaks and in dips. Those at the Fermi level are averaged over about 0.1 eV, so beside a steep edge they take in its tail.", "The rest of the states lies in shells that aren't named, such as most elements' outer s, or in no orbital, as between the atoms. Most metals' empty p shells aren't projected on, so their neighbours' counts and shares take in part of that weight.", "These states are calculated without spin–orbit coupling, which would split Ta 5d.", "The remaining notes are on the crystal's structure and ground state.", "r²SCAN puts the magnetic metals Cr, Fe and Co too low in energy beside many of their compounds, so one that has been made can seem unstable, most of all where that element is among its competing phases.", "r²SCAN can give a metal moments that are too large, or that the real one lacks, and can choose the wrong order."], "caution": "The crystal's structure or ground state is in some doubt; see the notes after the results.", "values": {"filled_shells": {"Ta 5d": {"electrons_per_atom": 4.4, "centre_eV": -2.52, "lower_mark_eV": -5.4, "upper_mark_eV": -0.8}, "Fe 3d": {"electrons_per_atom": 6.9, "centre_eV": -1.87, "lower_mark_eV": -3.7, "upper_mark_eV": -0.5}, "Co 3d": {"electrons_per_atom": 7.8, "centre_eV": -2.2, "lower_mark_eV": -3.8, "upper_mark_eV": -0.8}, "Zn 3d": {"electrons_per_atom": 9.9, "centre_eV": -7.1, "lower_mark_eV": -7.3, "upper_mark_eV": -6.6}}, "states_at_the_fermi_level_per_eV_per_atom": 0.43, "mean_states_per_eV_per_atom_in_ranges_from_the_fermi_level": {"−1.5 to 0 eV": 1.27, "−0.3 to 0 eV": 0.57, "0 to 0.3 eV": 0.42, "0 to 1.5 eV": 0.43}, "shares_at_the_fermi_level_percent": {"Fe 3d": 45, "Co 3d": 22, "Ta 5d": 13, "Zn 3d": 1, "the rest": 19}, "states_at_the_fermi_level_per_eV_per_atom_of_its_element": {"Ta 5d": 0.23, "Fe 3d": 0.76, "Co 3d": 0.38, "Zn 3d": 0.017}}, "structure": {"cell": {"a": 5.935}, "sites": [["Ta", "4a", 0, 0, 0], ["Fe", "4c", 0.25, 0.25, 0.25], ["Co", "4d", 0.75, 0.75, 0.75], ["Zn", "4b", 0.5, 0.5, 0.5]], "relaxed_in": "r²SCAN", "starting_structure": "a calculated one from the Open Quantum Materials Database"}, "ground_state": {"method": "r²SCAN", "program": "our DFT code", "energy_above_hull_meV_per_atom": 102, "magnetic_order": "antiferromagnetic"}, "notes_on_the_results": {"notes": ["Within 1.5 eV of the Fermi level the density of states, per eV and atom and averaged over about 0.1 eV, is highest (1.91) at −1.30 eV. It stays above half of that from −1.88 to −0.43 eV, which reaches beyond those 1.5 eV. Within 1.5 eV of the Fermi level it is lowest (0.28) at +0.55 eV.", "The remaining notes are on the crystal's structure and ground state.", "In its magnetic order, a distortion strains the crystal by up to 2.0%, which is averaged out in the structure that is given."]}, "run_times": {"this_property": ["Our DFT code, r²SCAN single point with density of states (16 atoms, 7×7×7 k-mesh, 13×13×13 k-mesh for the density of states, spin-polarised): 3.2 min on 16 vCPUs (AMD EPYC)."]}}